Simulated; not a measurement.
{"formula": "YF3", "space_group": "Pnma", "property": "a dopant's or impurity's charge states, levels and formation energy", "of": {"defect": "interstitial C"}, "series": ["Guests between the atoms in YF3 (Pnma)", "C between the atoms in different crystals"], "results": {"r²SCAN": {"method": {"name": "r²SCAN supercell at one k-point, searched from several starting structures in PBEsol, corrected for its size, and set against HSE06's band edges, with the energies of the states that are stable or nearly so from a larger supercell of 192 atoms", "program": "VASP 6.6.1 for the supercells and the alignment of the band edges, and our DFT code for the host's permittivities, gap in HSE06 and competing phases, with our own scripts for the search, the relaxations and the size correction", "known_error": "As it's run here, against 10 measured levels of interstitials (all in Si or Ge), this method was 0.08 eV off on average, or 7% of the gap (18% at worst), where guessing mid-gap is 27% off. Any that it didn't find in the gap (2) count as at its edge. That passed our mark. The tests of the method as it's run here weren't blind: the calculation, and our rules for which values count, were refined after results on those cases had been seen, though nothing was fitted to them. Formation energies were checked only for 8 interstitial 3d metals in Si, and were 0.43 eV (16%) from measured ones on average, and mostly too low.", "formation_energies": "They are VASP's, all lowered by 0.01 eV, which is our DFT code's difference from it on single points at a charge of 0, each with its own elements. That is because VASP's PAW files here are lighter. At a charge of +4 the shifted energy still lies about 0.52 eV above our DFT code's."}, "values": {"host_band_gap_in_HSE06_eV": 10.26, "stable_charges": null, "transition_levels": [{"charges": "+4/+2", "above_valence_band_eV": 2.9, "below_conduction_band_eV": 7.36}, {"charges": "+2/+1", "above_valence_band_eV": 4.88, "below_conduction_band_eV": 5.37}, {"charges": "+1/0", "above_valence_band_eV": 5.0, "below_conduction_band_eV": 5.26}, {"charges": "0/-1", "above_valence_band_eV": 6.21, "below_conduction_band_eV": 4.05}, {"charges": "-1/-2", "above_valence_band_eV": null, "below_conduction_band_eV": null}, {"charges": "-2/-3", "above_valence_band_eV": null, "below_conduction_band_eV": null}, {"charges": "-3/-4", "above_valence_band_eV": 7.88, "below_conduction_band_eV": 2.37}], "formation_energy_with_fermi_level_at_valence_band_top_eV": {"+4": -7.43, "+2": -1.63, "+1": 3.26, "0": 8.26, "-1": 14.46, "-2": null, "-3": 28.96, "-4": 36.84}, "formation_energy_with_fermi_level_in_mid_gap_eV": 8.26, "growth_for_these_energies": {"favours_the_defect": "most", "chemical_potentials_from_elements_at_0_K_eV": {"C": 0.0}, "in_equilibrium_with": ["elemental C"]}, "unpaired_electrons": {"+4": 0, "+2": 0, "+1": 1, "0": null, "-1": 1, "-2": 0, "-3": 1, "-4": 0}}, "bader_charges": {"method": "Bader's partition of r²SCAN's density in our DFT code, on VASP's structures and spins, in units of e. They are usually much smaller than formal charges.", "by_the_cell's_charge": {"+4": {"guest": 2.64, "nearest_neighbours": [{"element": "F", "count": 4, "mean_charge": -0.67, "in_the_perfect_crystal": -0.81}]}, "+2": {"guest": 1.26, "nearest_neighbours": [{"element": "F", "count": 3, "mean_charge": -0.68, "in_the_perfect_crystal": -0.81}]}, "+1": {"guest": 0.61, "nearest_neighbours": [{"element": "F", "count": 2, "mean_charge": -0.69, "in_the_perfect_crystal": -0.81}]}, "0": {"guest": 0.0, "nearest_neighbours": [{"element": "F", "count": 1, "mean_charge": -0.7, "in_the_perfect_crystal": -0.82}]}, "−1": {"guest": -0.57, "nearest_neighbours": [{"element": "F", "count": 1, "mean_charge": -0.69, "in_the_perfect_crystal": -0.82}]}, "−3": {"guest": -1.61, "nearest_neighbours": [{"element": "Y", "count": 4, "mean_charge": 2.26, "in_the_perfect_crystal": 2.43}, {"element": "F", "count": 4, "mean_charge": -0.81, "in_the_perfect_crystal": -0.81}]}, "−4": {"guest": -2.0, "nearest_neighbours": [{"element": "Y", "count": 4, "mean_charge": 2.18, "in_the_perfect_crystal": 2.43}]}}}, "second_code": {"method": "Our DFT code repeated the stable states in r²SCAN as single points on VASP's structures and spins, with its own PAW files and its own energies of the elements. It then searched each for a lower electronic state, with the spin free and the atoms held. The structures, the band edges, any change in a larger supercell and any hydrogen-like estimate are taken from the first calculation, so those aren't checked.", "levels_above_valence_band": {"(+4/+2)": {"VASP_eV": 2.9, "dft_eV": 3.08, "difference_as_percent_of_the_gap": 1.8}, "(+2/+1)": {"VASP_eV": 4.88, "dft_eV": 5.0, "difference_as_percent_of_the_gap": 1.1}, "(+1/0)": {"VASP_eV": 5.0, "dft_eV": 5.04, "difference_as_percent_of_the_gap": 0.4}, "(0/−1)": {"VASP_eV": 6.21, "dft_eV": 6.24, "difference_as_percent_of_the_gap": 0.3}, "(−3/−4)": {"VASP_eV": 7.88, "dft_eV": 7.83, "difference_as_percent_of_the_gap": -0.5}}, "formation_energy_from_the_elements_in_mid_gap": {"VASP_eV": 8.27, "dft_eV": 8.26, "difference_as_percent": -0.1}, "search_by_charge": {"+4": "It found no state more than 0.05 eV lower.", "+2": "It found no state more than 0.05 eV lower.", "+1": "It found no state more than 0.05 eV lower.", "0": "It found no state more than 0.05 eV lower.", "−1": "It found no state more than 0.05 eV lower.", "−3": "It found no state more than 0.05 eV lower.", "−4": "It found no state more than 0.05 eV lower."}}, "g0w0": {"method": "Our DFT code ran G₀W₀ from r²SCAN, without spin–orbit coupling, on the host's own cell, with a k-mesh of 3×3×2, and on the defect's closed shells, with the supercell's 96 sites and one k-point. A closed shell's quasiparticle gives the level with the atoms held, and our own code corrects that for the cell's size, taking its charge as a point. VASP's energy of the relaxation that follows is added where an electron leaves, and subtracted where one arrives. A level that takes several electrons at once is the mean of its steps. These levels weren't converged in the cell's size or checked against measurements, and a d or f level can depend strongly on the functional from which G₀W₀ starts.", "host's_gap_eV": 12.17, "levels": {"(+4/+2)": {"r²SCAN's_level_as_percent_of_HSE06's_gap": 28, "G₀W₀'s_level_above_its_valence_band_eV": 3.85, "as_percent_of_its_gap": 32, "steps": [{"from_charge": 4, "to_charge": 3, "G₀W₀'s_level_with_the_atoms_held_eV": 10.31, "r²SCAN's_relaxation_energy_eV": 4.32, "change_in_a_larger_supercell_eV": -0.19}, {"from_charge": 2, "to_charge": 3, "G₀W₀'s_level_with_the_atoms_held_eV": 0.42, "r²SCAN's_relaxation_energy_eV": 1.39, "change_in_a_larger_supercell_eV": 0.08}]}, "(+2/+1)": {"r²SCAN's_level_as_percent_of_HSE06's_gap": 48, "G₀W₀'s_level_above_its_valence_band_eV": 6.54, "as_percent_of_its_gap": 54, "steps": [{"from_charge": 2, "to_charge": 1, "G₀W₀'s_level_with_the_atoms_held_eV": 11.07, "r²SCAN's_relaxation_energy_eV": 4.51, "change_in_a_larger_supercell_eV": -0.01}]}, "(−3/−4)": {"r²SCAN's_level_as_percent_of_HSE06's_gap": 77, "G₀W₀'s_level_above_its_valence_band_eV": 9.1, "as_percent_of_its_gap": 75, "steps": [{"from_charge": -4, "to_charge": -3, "G₀W₀'s_level_with_the_atoms_held_eV": 7.8, "r²SCAN's_relaxation_energy_eV": 1.33, "change_in_a_larger_supercell_eV": -0.03}]}}}}, "HSE06": {"method": {"name": "HSE06 supercell at one k-point, with the atoms relaxed from where r²SCAN left them after a search in PBEsol, and corrected for its size, with r²SCAN's changes of energy in a larger supercell of 192 atoms", "program": "Our DFT code, after the semilocal runs in VASP 6.6.1, with our own scripts for the search, the relaxations and the size correction", "known_error": "As it's run here, against 9 measured levels of interstitials (all in Si or Ge), this method was 0.13 eV off on average, or 12% of the gap (28% at worst), where guessing mid-gap is 26% off. Any that it didn't find in the gap (2) count as at its edge. That missed our pass mark, since it lacked over a fifth of the levels. It gave no value for 1 more. The tests of the method as it's run here weren't blind: the calculation, and our rules for which values count, were refined after results on those cases had been seen, though nothing was fitted to them."}, "values": {"host_band_gap_eV": 10.22, "stable_charges": null, "transition_levels": [{"charges": "+4/+2", "above_valence_band_eV": 3.27, "below_conduction_band_eV": 6.96}, {"charges": "+2/0", "above_valence_band_eV": 5.22, "below_conduction_band_eV": 5.0}, {"charges": "0/-1", "above_valence_band_eV": 6.45, "below_conduction_band_eV": 3.78}, {"charges": "-1/-3", "above_valence_band_eV": null, "below_conduction_band_eV": null}, {"charges": "-3/-4", "above_valence_band_eV": 7.77, "below_conduction_band_eV": 2.46}]}}, "DD-RSH-CAM": {"method": {"name": "DD-RSH-CAM supercell at one k-point, with the atoms relaxed from where r²SCAN left them after a search in PBEsol, and corrected for its size, with r²SCAN's changes of energy in a larger supercell of 192 atoms", "program": "Our DFT code, after the semilocal runs in VASP 6.6.1, with our own scripts for the search, the relaxations and the size correction", "known_error": "As it's run here, against 9 measured levels of interstitials (all in Si or Ge), this method was 0.23 eV off on average, or 20% of the gap (54% at worst), and mostly too high, where guessing mid-gap is 26% off. Any that it didn't find in the gap (2) count as at its edge. That missed our pass mark, since it lacked over a fifth of the levels. It gave no value for 1 more. The tests of the method as it's run here weren't blind: the calculation, and our rules for which values count, were refined after results on those cases had been seen, though nothing was fitted to them."}, "values": {"host_band_gap_eV": 13.52, "stable_charges": null, "transition_levels": [{"charges": "+4/+2", "above_valence_band_eV": 5.77, "below_conduction_band_eV": 7.75}, {"charges": "+2/0", "above_valence_band_eV": 7.67, "below_conduction_band_eV": 5.85}, {"charges": "0/-1", "above_valence_band_eV": 8.98, "below_conduction_band_eV": 4.54}, {"charges": "-1/-3", "above_valence_band_eV": null, "below_conduction_band_eV": null}, {"charges": "-3/-4", "above_valence_band_eV": 10.31, "below_conduction_band_eV": 3.2}]}}}, "agreement": "This defect has no settled list of stable charges in r²SCAN, HSE06 or DD-RSH-CAM, so the functionals aren't compared on those, or on whether it has donor or acceptor levels. Of the levels that can be compared, (+4/+2) differs most: r²SCAN, HSE06 and DD-RSH-CAM put it 28%, 32% and 43% of the way up their gaps, and differ by 15% of the gap. Levels that aren't settled in r²SCAN, HSE06 and DD-RSH-CAM are left out of this comparison, and may differ more. These results aren't independent: the hybrids start from r²SCAN's structures and spins, or from each other's, and try no other charge, and r²SCAN takes HSE06's band edges. At a charge of 0 their spins differ, with a net moment of 2 μB in r²SCAN, 0 μB in HSE06 and 0 μB in DD-RSH-CAM.", "formation_energy_from_the_elements_in_mid_gap": {"about": "The guest comes from its element at 0 K, and any atom that it replaces returns to its own, so no compound limits their chemical potentials. The Fermi level is in the middle of HSE06's gap, and each method has its own lowest charge there. The elements have r²SCAN's structures and magnetic orders in each method, but for weak moments and moves worth under 0.05 eV, and any change that r²SCAN found in a larger supercell is added in each. Unless it's noted otherwise, the r²SCAN and rev-vdW-DF2 values are VASP's, shifted by our DFT code's difference from it on single points in r²SCAN. The HSE06 value comes from the same code and supercells as its levels, with no dispersion forces. The rev-vdW-DF2 value comes from single points in VASP on r²SCAN's structures and spins, at each charge within 0.5 eV of the lowest in r²SCAN. HSE06's and rev-vdW-DF2's formation energies haven't been checked against measurements.", "r²SCAN": {"program": "VASP, shifted towards our DFT code", "charge": 0, "energy_eV": 8.26}, "HSE06": {"no_value": "It isn't settled in this method."}, "rev-vdW-DF2": {"program": "VASP, shifted towards our DFT code", "charge": 0, "energy_eV": 8.34}, "agreement": {"on_the_sign": "they agree", "spread_eV": 0.08, "spread_as_percent_of_the_mean_size": 1}}, "explaining_quantities": {"about": "These are for the first supercell, and the charges that came out stable, except those whose energy is only an estimate. Each functional relaxes from the last one's structure, and stops once it's predicted to gain under 8 meV more (16 in r²SCAN, after its first step), so distances may be a few hundredths of an Å off its own minimum, or still the last one's. One k-point can split bonds that should be equal, by as much as 6% for a soft centre in a narrow gap, and so a splitting of that size doesn't show a real distortion. A guest's move off its site may be false too. Orbitals are Kohn–Sham ones at the supercell's one k-point, which misses the band edges, and count from that functional's own valence-band top with no correction for the cell's charge, so they aren't transition levels. The nearest atoms needn't all be bonded.", "host_band_edges_on_r²SCAN's_structure_with_the_mean_potentials_aligned": {"r²SCAN": {"valence_band_top_eV": 0.0, "conduction_band_bottom_eV": 8.68}, "HSE06": {"valence_band_top_eV": -1.09, "conduction_band_bottom_eV": 9.17}}, "host_static_permittivity_in_r²SCAN_principal_values": [9.2, 9.3, 14.2], "r²SCAN": {"moments_and_shares": "within VASP's atomic spheres", "by_charge": {"+4": {"is_settled": false, "nearest_atoms_Å": {"F": [1.31, 1.34, 1.34, 1.34]}, "largest_move_of_a_host_atom_Å": 1.3, "the_cell's_moment_μB": 0, "highest_filled_orbital": {"eV": 0.0, "percent_on_the_guest": 0}, "lowest_empty_orbital": {"eV": 7.83, "percent_on_the_guest": 7}}, "+2": {"is_settled": false, "nearest_atoms_Å": {"F": [1.39, 1.44, 1.44], "Y": [2.35]}, "largest_move_of_a_host_atom_Å": 1.0, "the_cell's_moment_μB": 0, "highest_filled_orbital": {"eV": 0.78, "percent_on_the_guest": 38}, "lowest_empty_orbital": {"eV": 7.88, "percent_on_the_guest": 22}}, "+1": {"is_settled": false, "nearest_atoms_Å": {"F": [1.43, 1.5, 2.45], "Y": [2.36]}, "largest_move_of_a_host_atom_Å": 0.63, "the_cell's_moment_μB": 1, "moment_on_the_guest_μB": 0.5, "highest_filled_orbital": {"eV": 3.05, "percent_on_the_guest": 59}, "lowest_empty_orbital": {"eV": 6.39, "percent_on_the_guest": 53}}, "0": {"is_settled": false, "nearest_atoms_Å": {"F": [1.43, 2.49], "Y": [2.37, 2.47]}, "largest_move_of_a_host_atom_Å": 0.81, "the_cell's_moment_μB": 2, "moment_on_the_guest_μB": 0.89, "highest_filled_orbital": {"eV": 3.84, "percent_on_the_guest": 68}, "lowest_empty_orbital": {"eV": 5.59, "percent_on_the_guest": 39}}, "-1": {"is_settled": false, "nearest_atoms_Å": {"F": [1.48], "Y": [2.36, 2.43, 2.45]}, "largest_move_of_a_host_atom_Å": 1.47, "the_cell's_moment_μB": 1, "moment_on_the_guest_μB": 0.39, "highest_filled_orbital": {"eV": 4.79, "percent_on_the_guest": 39}, "lowest_empty_orbital": {"eV": 6.43, "percent_on_the_guest": 37}}, "-3": {"is_settled": false, "nearest_atoms_Å": {"Y": [2.26, 2.32, 2.34, 2.41], "F": [2.66, 2.72, 2.73, 2.74, 2.78]}, "largest_move_of_a_host_atom_Å": 3.0, "the_cell's_moment_μB": 1, "moment_on_the_guest_μB": 0.39, "highest_filled_orbital": {"eV": 4.95, "percent_on_the_guest": 40}, "lowest_empty_orbital": {"eV": 6.5, "percent_on_the_guest": 33}}, "-4": {"is_settled": false, "nearest_atoms_Å": {"Y": [2.21, 2.22, 2.23, 2.24], "F": [2.74]}, "largest_move_of_a_host_atom_Å": 3.18, "the_cell's_moment_μB": 0, "highest_filled_orbital": {"eV": 5.44, "percent_on_the_guest": 36}, "lowest_empty_orbital": {"eV": 8.61, "percent_on_the_guest": 0}}}}, "HSE06": {"moments_and_shares": "Hirshfeld's and Voronoi's, in our DFT code", "by_charge": {"+4": {"is_settled": false, "nearest_atoms_Å": {"F": [1.29, 1.31, 1.32, 1.33]}, "largest_move_of_a_host_atom_Å": 1.31, "the_cell's_moment_μB": 0, "highest_filled_orbital": {"eV": 0.0, "percent_on_the_guest": 0}, "lowest_empty_orbital": {"eV": 9.52, "percent_on_the_guest": 4}}, "+2": {"is_settled": false, "nearest_atoms_Å": {"F": [1.38, 1.41, 1.41], "Y": [2.34]}, "largest_move_of_a_host_atom_Å": 0.97, "the_cell's_moment_μB": 0, "highest_filled_orbital": {"eV": 1.31, "percent_on_the_guest": 55}, "lowest_empty_orbital": {"eV": 9.72, "percent_on_the_guest": 18}}, "0": {"is_settled": false, "nearest_atoms_Å": {"F": [1.4, 2.4], "Y": [2.39, 2.4]}, "largest_move_of_a_host_atom_Å": 0.73, "the_cell's_moment_μB": 0, "highest_filled_orbital": {"eV": 4.0, "percent_on_the_guest": 66}, "lowest_empty_orbital": {"eV": 7.53, "percent_on_the_guest": 65}}, "-1": {"is_settled": false, "nearest_atoms_Å": {"F": [1.47], "Y": [2.36, 2.44, 2.45]}, "largest_move_of_a_host_atom_Å": 1.46, "the_cell's_moment_μB": 1, "moment_on_the_guest_μB": 0.6, "highest_filled_orbital": {"eV": 5.34, "percent_on_the_guest": 60}, "lowest_empty_orbital": {"eV": 7.92, "percent_on_the_guest": 55}}, "-3": {"is_settled": false, "nearest_atoms_Å": {"Y": [2.25, 2.32, 2.32, 2.39], "F": [2.69, 2.72, 2.73, 2.74, 2.78]}, "largest_move_of_a_host_atom_Å": 3.02, "the_cell's_moment_μB": 1, "moment_on_the_guest_μB": 0.61, "highest_filled_orbital": {"eV": 5.45, "percent_on_the_guest": 62}, "lowest_empty_orbital": {"eV": 7.79, "percent_on_the_guest": 56}}, "-4": {"is_settled": false, "nearest_atoms_Å": {"Y": [2.2, 2.21, 2.21, 2.23], "F": [2.73]}, "largest_move_of_a_host_atom_Å": 3.2, "the_cell's_moment_μB": 0, "highest_filled_orbital": {"eV": 5.89, "percent_on_the_guest": 60}, "lowest_empty_orbital": {"eV": 10.18, "percent_on_the_guest": 0}}}}, "DD-RSH-CAM": {"moments_and_shares": "Hirshfeld's and Voronoi's, in our DFT code", "by_charge": {"+4": {"is_settled": false, "nearest_atoms_Å": {"F": [1.27, 1.29, 1.3, 1.3]}, "largest_move_of_a_host_atom_Å": 1.33, "the_cell's_moment_μB": 0, "highest_filled_orbital": {"eV": -0.06, "percent_on_the_guest": 0}, "lowest_empty_orbital": {"eV": 13.01, "percent_on_the_guest": 2}}, "+2": {"is_settled": false, "nearest_atoms_Å": {"F": [1.37, 1.38, 1.38], "Y": [2.37]}, "largest_move_of_a_host_atom_Å": 0.97, "the_cell's_moment_μB": 0, "highest_filled_orbital": {"eV": 2.21, "percent_on_the_guest": 59}, "lowest_empty_orbital": {"eV": 13.34, "percent_on_the_guest": 4}}, "0": {"is_settled": false, "nearest_atoms_Å": {"F": [1.37, 2.45], "Y": [2.39, 2.42]}, "largest_move_of_a_host_atom_Å": 0.69, "the_cell's_moment_μB": 0, "highest_filled_orbital": {"eV": 4.94, "percent_on_the_guest": 69}, "lowest_empty_orbital": {"eV": 11.31, "percent_on_the_guest": 62}}, "-1": {"is_settled": false, "nearest_atoms_Å": {"F": [1.46], "Y": [2.36, 2.45, 2.47]}, "largest_move_of_a_host_atom_Å": 1.48, "the_cell's_moment_μB": 1, "moment_on_the_guest_μB": 0.62, "highest_filled_orbital": {"eV": 6.55, "percent_on_the_guest": 63}, "lowest_empty_orbital": {"eV": 11.54, "percent_on_the_guest": 53}}, "-3": {"is_settled": false, "nearest_atoms_Å": {"Y": [2.25, 2.33, 2.33, 2.38], "F": [2.72, 2.73, 2.73, 2.74, 2.78]}, "largest_move_of_a_host_atom_Å": 3.08, "the_cell's_moment_μB": 1, "moment_on_the_guest_μB": 0.63, "highest_filled_orbital": {"eV": 6.8, "percent_on_the_guest": 64}, "lowest_empty_orbital": {"eV": 11.36, "percent_on_the_guest": 54}}, "-4": {"is_settled": false, "nearest_atoms_Å": {"Y": [2.21, 2.21, 2.22, 2.22], "F": [2.74]}, "largest_move_of_a_host_atom_Å": 3.24, "the_cell's_moment_μB": 0, "highest_filled_orbital": {"eV": 7.22, "percent_on_the_guest": 62}, "lowest_empty_orbital": {"eV": 13.66, "percent_on_the_guest": 0}}}}}, "structure": {"host": {"relaxed_in": "r²SCAN", "relaxed_by": "our DFT code", "cell": {"a": 6.373, "b": 6.861, "c": 4.377}, "sites": [["Y", "4c", 0.1311, 0.25, 0.0619], ["F", "4c", 0.4773, 0.25, 0.9116], ["F", "8d", 0.1653, 0.5632, 0.8795]], "starting_structure": "a measured one from the Crystallography Open Database"}, "defect_in_r²SCAN": {"supercell_vectors_Å": [[6.373, -6.861, 4.377], [-6.373, -6.861, -4.377], [6.373, 0.0, -8.753]], "the_16_nearest_atoms_from_the_guest_by_charge_Å": {"+4, not settled": [["F", -1.11, -0.68, -0.08], ["F", 0.96, -0.72, 0.59], ["F", -0.15, 1.11, 0.73], ["F", 0.4, 0.38, -1.22], ["F", 0.76, -2.04, -1.5], ["F", 2.6, 1.15, -0.36], ["F", -2.12, 0.29, 1.97], ["F", -1.03, 2.48, -1.24], ["F", -0.34, -2.97, 0.76], ["F", 0.76, 0.07, 3.04], ["Y", 1.09, 2.89, -0.6], ["Y", -0.62, -1.66, 2.62], ["Y", 2.81, -0.96, -1.3], ["F", -2.18, 0.29, -2.41], ["Y", -0.45, -1.0, -3.24], ["F", -3.32, 1.14, -0.21]], "+2, not settled": [["F", -0.08, 0.0, 1.39], ["F", -0.89, 1.08, -0.31], ["F", -0.89, -1.09, -0.31], ["Y", 1.82, 0.0, -1.49], ["Y", -2.54, 0.0, 1.04], ["F", 2.54, -1.25, 0.41], ["F", 2.54, 1.25, 0.41], ["F", 0.06, 0.0, -2.87], ["F", 1.22, 2.17, -1.54], ["F", 1.22, -2.17, -1.54], ["F", -1.98, 2.06, 1.71], ["F", -1.99, -2.07, 1.71], ["F", -3.11, 0.0, -1.32], ["F", 0.34, 3.34, 0.75], ["F", 0.34, -3.35, 0.75], ["F", 1.37, 2.06, 2.71]], "+1, not settled": [["F", -0.52, -0.76, 1.09], ["F", -1.23, 0.41, -0.76], ["Y", 1.18, -1.0, -1.78], ["F", 2.4, 0.43, -0.15], ["F", 0.05, 2.58, 0.2], ["F", 0.9, 1.24, -2.12], ["F", -1.1, -2.13, -1.04], ["F", 1.02, 1.15, 2.2], ["F", -2.3, 1.15, 1.23], ["Y", -2.68, -1.06, 0.3], ["F", 2.09, -2.13, 0.01], ["Y", -0.9, 2.6, -1.88], ["Y", 0.83, -0.93, 3.19], ["Y", 2.3, 2.49, 0.84], ["F", -1.06, 0.37, 3.35], ["F", -0.26, -0.94, -3.45]], "0, not settled": [["F", -1.28, 0.0, -0.64], ["Y", 0.48, 0.0, 2.32], ["Y", 0.38, 0.0, -2.44], ["F", 1.87, 1.36, 0.93], ["F", 1.87, -1.36, 0.92], ["F", 0.59, 2.14, -1.49], ["F", 0.59, -2.15, -1.49], ["F", -1.52, 1.25, 1.89], ["F", -1.52, -1.25, 1.89], ["F", 2.58, 0.0, -1.65], ["Y", -3.02, 0.0, 0.68], ["F", -1.52, 1.33, -2.62], ["F", -1.52, -1.33, -2.63], ["F", -2.66, 2.13, -0.26], ["F", -2.66, -2.13, -0.26], ["F", -0.33, 3.39, 0.6]], "-1, not settled": [["F", 0.24, -1.46, 0.06], ["Y", -0.86, 0.0, -2.2], ["Y", 2.33, 0.01, 0.7], ["Y", -0.8, 0.02, 2.32], ["F", -2.18, -1.31, 0.93], ["F", -2.18, 1.33, 0.95], ["F", -1.09, 2.2, -1.36], ["F", 1.15, 1.32, 2.2], ["F", 1.18, -1.26, 2.24], ["F", 1.05, -1.29, -2.4], ["F", 1.06, 1.32, -2.42], ["F", -1.24, -2.27, -1.52], ["F", 2.14, 2.15, -0.16], ["F", 2.37, -2.16, -0.24], ["F", -3.07, 0.0, -1.48], ["F", -0.14, 3.38, 0.78]], "-3, not settled": [["Y", 1.98, -1.07, -0.18], ["Y", 0.4, 2.25, 0.42], ["Y", -1.05, -1.17, -1.73], ["Y", -0.96, -0.93, 2.01], ["F", -2.51, 0.2, 0.88], ["F", 2.42, 1.05, 0.65], ["F", 1.33, -1.27, 2.02], ["F", 0.32, -2.66, -0.54], ["F", -0.81, 1.42, 2.25], ["F", -2.09, -1.94, 0.24], ["F", -0.9, 1.01, -2.61], ["F", 1.13, -1.17, -2.5], ["F", -1.85, 2.36, -0.27], ["F", 1.38, 2.35, -1.69], ["F", -3.03, 0.14, -1.56], ["F", 3.4, 0.19, -1.49]], "-4, not settled": [["Y", 0.32, 2.15, 0.38], ["Y", 1.96, -1.03, -0.13], ["Y", -1.04, -1.07, -1.66], ["Y", -0.92, -0.87, 1.85], ["F", 0.3, -2.67, -0.53], ["F", 2.47, 1.11, 0.64], ["F", -0.92, 1.42, 2.22], ["F", 1.35, -1.33, 2.06], ["F", -2.71, 0.11, 0.97], ["F", -2.12, -1.96, 0.21], ["F", 1.1, -1.17, -2.51], ["F", -0.95, 1.05, -2.64], ["F", -1.99, 2.36, -0.24], ["F", 1.32, 2.42, -1.69], ["F", -3.09, 0.19, -1.54], ["F", 3.39, 0.22, -1.49]]}}}, "notes": {"on all the methods": ["Charges from +4 to −4 were calculated, in a supercell of 96 atoms whose images lie 10.3 Å apart. There, at one mean-value k-point, away from Γ, VASP relaxed 187 defect structures with PBEsol, and then, with r²SCAN, the best at each charge that the defect held. A relaxation stops, often at its first step in the second functional, once it is predicted to gain under 4 meV more in the first or 8 meV in the second (16 after its first step), and that gain is counted. One that runs out of steps may have up to 50 meV left. The size correction (after Kumagai and Oba) uses a static permittivity of 9.2 to 14.2 by axis. Of the structures in PBEsol, 96 began from random places, at charges of +4, +2, +1, 0, −1, −2, −3 and −4, and two of these came to no usable end. Where PBEsol left other forms near the best there, the lowest few were relaxed in r²SCAN too. Last, 17 in PBEsol began from the best structure of a nearby charge. That stage, with its finds carried to nearby charges, lowered the first supercell's own state by 0.36 eV at +4, 0.09 eV at +3, 0.21 eV at −1, 0.33 eV at −3 and 0.53 eV at −4. Afterwards the best structure was relaxed again in r²SCAN with another net moment: 2 μB at 0. Such starting structures were picked by the spins that a hybrid or a second code had found in a first pass, by close d orbitals, or by the next charge's new spin. That gave a lower state, in the first supercell by 0.08 eV at 0 (from 0 to 2 μB).", "Only its likeliest places and some random ones were calculated, so a lower one may have been missed.", "A guest that takes a host atom's site, and leaves that atom between the others, can count as this defect too, but the search often misses such forms. The values aren't compared with those of the two as separate defects, which may cost less.", "At a charge of −3 and −4 it has in effect taken one F's site in the first supercell, so the atom without a site is the host's.", "Only the nearest neighbours are listed, so longer bonds may be left out.", "Every value leaves out spin–orbit coupling, which in r²SCAN hardly changes the host's gap.", "The host was relaxed with its symmetry kept. On a coarser k-mesh that both codes took, VASP's gap with the supercell's PAW files differs from our DFT code's in HSE06 by −0.010 eV (−0.1%), and in DD-RSH-CAM by −0.026 eV (−0.2%).", "DD-RSH-CAM's share of exact exchange comes from the electronic permittivity in r²SCAN, and wasn't made self-consistent. Fitted to the screening in the random-phase approximation on r²SCAN's bands, its inverse range is 1.52 Å⁻¹.", "The search can still miss a lower structure. In 91 settled defects of a random sample, twelve further random starting structures at each charge that they held lowered the least energy at some Fermi level by over 0.1 eV in 11, in r²SCAN's first supercell. The median of those falls was 0.4 eV (17% of the gap), and the largest 1.9 eV. Counting unstable charges too, 27 of 424 states fell by over 0.1 eV. This record's values include no such further random structures.", "At a charge of +4, +3, −1 and −3, the stage with random starts replaced the search's earlier state, for a gain of under 0.5 eV. That earlier state didn't go on to any larger supercell or hybrid, where it could be the lower. ", "To scale any error here, 0.1 eV is 0.98% of this crystal's gap in HSE06. The tests and other runs of ours that the methods' notes cite mostly used earlier builds of the programs."], "on r²SCAN": ["Aligned by the mean electrostatic potential, HSE06's valence-band top lies 1.09 eV below r²SCAN's, and its conduction-band bottom 0.48 eV above r²SCAN's, whose gap is 8.68 eV with the supercell's settings. Unless it is said below, a deep level stays put while those edges move, so its depth changes by that edge's shift.", "With r²SCAN, VASP also relaxed the states that are stable or nearly so in a larger supercell, of 192 atoms whose images lie 13.7 Å apart, and corrected them likewise. That changed their energies by +0.06 eV at +4, −0.13 eV at +3, −0.05 eV at +2, −0.06 eV at +1, −0.04 eV at 0, −0.02 eV at −1, −0.04 eV at −2, +0.05 eV at −3 and +0.02 eV at −4. The results include those changes, while the structures and the relaxation that follows a capture are the first cell's. Any other charge takes the change of the nearest one that was repeated. Counting from the valence-band top, the first cell alone gave (+4/+2) at 2.95 eV; (+2/+1) at 4.90 eV; (+1/0) at 4.98 eV; (0/−1) at 6.18 eV; (−1/−3) at 7.22 eV; (−3/−4) at 7.91 eV. Not all of that is settled.", "The level (+4/+2) takes more than one electron at once (negative U), and there the charge +3 lies 1.20 eV higher.", "At a charge of +2, it has 3 F at 1.39 to 1.44 Å, and one Y atom has moved 1.0 Å away from it. At a charge of +1, with one unpaired electron and 72% of the atoms' spin on one C, it has 2 F at 1.43 to 1.50 Å. At a charge of +4, it has 4 F at 1.31 to 1.34 Å, and one Y atom has moved 1.3 Å away from it. At a charge of 0, with two unpaired electrons and 68% of the atoms' spin on one C, it has 1 F at 1.43 Å, and one F atom has moved 0.8 Å away from it. At a charge of −1, with one unpaired electron and 58% of the atoms' spin on one C, it has 1 F at 1.48 Å, and one F atom has moved 1.5 Å away from it.", "At a charge of −2 it or the atoms near it can rearrange, but the best such structure that was found misses being stable by 0.17 eV where it comes nearest: it has 1 F at 1.52 Å, and one F atom has moved 1.5 Å away from it.", "At a charge of +1 the defect can capture an electron from the conduction-band bottom, which frees 5.25 eV. Its luminescence isn't settled, since in one parabola the forces would account for under half of the relaxation within the cell (as where a bond forms or breaks, or more rarely where one k-point sets the two states' unlike orientations apart in energy). The atoms then move, by 7.9 amu^½ Å in mass-weighted distance. Any error in HSE06's gap passes into these energies.", "At a charge of +4 at least one starting structure didn't settle, or moved atoms too far out for this cell, and is left out. The spin isn't settled, since in the first supercell, with no unpaired electrons the charge of 0 lies only about 0.08 eV higher than with two.", "The closed shell at a charge of −2 came out unstable beside a stable open one, from whose structure it may not have been started. So a lower form or spin of it may have been missed, and its energy and levels aren't settled.", "These numbers aren't settled, and are only for information. The charges that came out stable are +4, +2, +1, 0, −1, −3 and −4. With the Fermi level at the valence-band top, the formation energy came out at 21.88 eV at a charge of −2. Counted from the valence-band top, the runs put the level (−1/−3) at 7.25 eV.", "With the Fermi level at the valence-band top, the formation energy is −3.33 eV at a charge of +3. By these runs that charge is never stable.", "With the Fermi level less than 1.86 eV above the valence-band top, or less than 1.04 eV below the conduction-band bottom, its energy is below zero, so it would form until it had pushed the Fermi level back.", "The size correction reaches 3.0 eV in the first supercell, so the energy at a charge of +4 and −4 is less sure. The charge +1 is stable by only 0.06 eV, which is within this method's error, so it may not be stable at all. Its structure at a charge of −3 and −4 isn't described here, and may differ by bonds that are broken or made. HSE06 often makes so wide a gap too narrow, by a few tenths of an eV or, in the widest, by over 2 eV, so levels may lie further from one edge or both than is given, and one just inside the true gap may be missed. The edges' error also passes into the formation energies of charged states, and of those with a shallow or localised carrier.", "The chemical potentials rest on energies at 0 K in r²SCAN, by our DFT code, of the elements, the host and any competing phases, each relaxed within its symmetry and searched for lower magnetic states in small cells. Those phases were picked from lists of known and predicted crystals by earlier calculations and learned potentials' estimates, so one may have been missed. Unmeasured cells that seem to be only the host with a little of the guest weren't counted."], "on HSE06": ["Our DFT code then relaxed the perfect cell and ten of the defect's structures in HSE06, on the same lattice. The perfect cell's atoms moved by up to 0.01 Å, which gained 0.02 eV, and the defect's structures were given the same moves beforehand. The valence-band top and the gap of 10.23 eV are HSE06's by our DFT code for the crystal's own cell, whose atoms were relaxed likewise, but on a k-mesh and with its symmetry kept. That narrowed the gap by 0.03 eV.", "The study in r²SCAN has these doubts. The closed shell at a charge of −2 came out unstable beside a stable open one, from whose structure it may not have been started. So a lower form or spin of it may have been missed, and its energy and levels aren't settled. The hybrid started only from its structures, so a level beside a charge of −2 isn't settled here either.", "At each structure's end our DFT code searched for a lower electronic state, with the net spin free. The atoms were held in that search, so it can miss a state that is lower only once they have moved. At a charge of 0 the state that counts is that search's, with opposed moments and no net spin, and lies 0.13 eV below the state with two unpaired electrons from which the search began, which is part of its gain on relaxing.", "With r²SCAN, VASP also relaxed the states that are stable or nearly so in a larger supercell, of 192 atoms whose images lie 13.7 Å apart, and corrected them likewise. That changed their energies by +0.06 eV at +4, −0.13 eV at +3, −0.05 eV at +2, −0.06 eV at +1, −0.04 eV at 0, −0.02 eV at −1, −0.04 eV at −2, +0.05 eV at −3 and +0.02 eV at −4. HSE06 wasn't run in that cell, and its energies at those charges are given the same changes. Any other charge takes the change of the nearest one that was repeated.", "As the Fermi level rises through the gap, the defect's charge seems to go from +4 to +2, then 0, then −1, then −3, then −4. (+4/+2) lies 3.27 eV above the valence-band top and 6.96 eV below the conduction-band bottom. It takes more than one electron at once (negative U), and there the charge +3 lies 1.41 eV higher. (+2/0) lies 5.22 eV above the valence-band top and 5.00 eV below the conduction-band bottom. It takes more than one electron at once (negative U), and there the charge +1 lies 0.13 eV higher. (0/−1) lies 6.45 eV above the valence-band top and 3.78 eV below the conduction-band bottom. (−1/−3) isn't settled, and came out 7.30 eV above the valence-band top and 2.93 eV below the conduction-band bottom. It takes more than one electron at once, but there the charge −2 lies 0.04 eV higher, so near that a negative U isn't shown. (−3/−4) lies 7.77 eV above the valence-band top and 2.46 eV below the conduction-band bottom.", "Counting from the valence-band top, the study from r²SCAN's energies, in HSE06's gap of 10.26 eV on r²SCAN's structure, has (+4/+2) at 2.90 eV; (+2/+1) at 4.88 eV; (+1/0) at 5.00 eV; (0/−1) at 6.21 eV; (−1/−3) at 7.25 eV; (−3/−4) at 7.88 eV. Not all of that study's levels are settled.", "At a charge of +2, it has 3 F at 1.38 to 1.41 Å, and one Y atom has moved 1.0 Å away from it. At a charge of +4, it has 4 F at 1.29 to 1.33 Å, and one Y atom has moved 1.3 Å away from it. At a charge of 0, it has 1 F at 1.40 Å, and one F atom has moved 0.7 Å away from it. At a charge of −1, with one unpaired electron and 60% of the atoms' spin on one C, it has 1 F at 1.47 Å, and one F atom has moved 1.5 Å away from it. At a charge of −3, with one unpaired electron and 61% of the atoms' spin on one C, it has 4 Y at 2.25 to 2.39 Å and 3 F at 2.69 to 2.73 Å, and one F atom has moved 3.0 Å away from it.", "At a charge of −2 it can rearrange, but the best such structure that was found misses being stable by 0.04 eV where it comes nearest: it has 1 F at 1.51 Å, and one F atom has moved 1.5 Å away from it.", "The defect's own relaxation in HSE06 gained 0.09 eV at +4, 0.08 eV at +3, 0.05 eV at +2, 0.03 eV at +1, 0.17 eV at 0, 0.01 eV at −1, 0.02 eV at −2, 0.03 eV at −3 and 0.04 eV at −4.", "The following capture's numbers are only for information, and aren't settled, since one of its two states isn't counted as stable. At a charge of +1 the defect can capture an electron from the conduction-band bottom, which frees 5.13 eV. Its luminescence isn't settled, since in one parabola the forces would account for under half of the relaxation within the cell (as where a bond forms or breaks, or more rarely where one k-point sets the two states' unlike orientations apart in energy), so these numbers are only for information. The atoms then move, by 8.1 amu^½ Å in mass-weighted distance, and give 3.42 eV to phonons, so the emission peaks at 1.72 eV. Of that relaxation, 0.56 eV is the correction for the cell's size, mostly for the ions' polarisation beyond it. The motion and its forces are only those within the cell. Any error in HSE06's gap passes into these energies. So this capture's relaxation probably includes a step from one well to another, which one pair of parabolas doesn't describe, and no phonon energy, Huang–Rhys factor, barrier or width is given. This capture is at the level (+1/0), 5.09 eV above the valence-band top and 5.13 eV below the conduction-band bottom. That isn't among the levels above, since the state at a charge of +1 misses being stable by 0.13 eV where it comes nearest. In that state, with one unpaired electron and 67% of the atoms' spin on one C, it has 2 F at 1.42 to 1.48 Å.", "At a charge of +4 at least one starting structure didn't settle, or moved atoms too far out for this cell, and is left out.", "HSE06 often makes so wide a gap too narrow, by a few tenths of an eV or, in the widest, by over 2 eV, so levels may lie further from one edge or both than is given, and one just inside the true gap may be missed."], "on DD-RSH-CAM": ["Our DFT code then relaxed the perfect cell and ten of the defect's structures in DD-RSH-CAM, on the same lattice. The perfect cell's atoms moved by up to 0.03 Å, which gained 0.12 eV, and the defect's structures were given the same moves beforehand. The valence-band top and the gap of 13.52 eV are DD-RSH-CAM's by our DFT code for the crystal's own cell, whose atoms were relaxed likewise, but on a k-mesh and with its symmetry kept. That narrowed the gap by 0.08 eV. DD-RSH-CAM's share of exact exchange falls from 100% at short range to 39% at long range, which is the inverse of the crystal's electronic permittivity, and is half way between at 0.3 Å.", "The study in r²SCAN has these doubts. The closed shell at a charge of −2 came out unstable beside a stable open one, from whose structure it may not have been started. So a lower form or spin of it may have been missed, and its energy and levels aren't settled. The hybrid started only from its structures, so a level beside a charge of −2 isn't settled here either.", "At each structure's end our DFT code searched for a lower electronic state, with the net spin free. The atoms were held in that search, so it can miss a state that is lower only once they have moved. At a charge of 0 the state that counts is that search's, with opposed moments and no net spin, and lies 0.15 eV below the state with no net spin from which the search began, which is part of its gain on relaxing.", "With r²SCAN, VASP also relaxed the states that are stable or nearly so in a larger supercell, of 192 atoms whose images lie 13.7 Å apart, and corrected them likewise. That changed their energies by +0.06 eV at +4, −0.13 eV at +3, −0.05 eV at +2, −0.06 eV at +1, −0.04 eV at 0, −0.02 eV at −1, −0.04 eV at −2, +0.05 eV at −3 and +0.02 eV at −4. DD-RSH-CAM wasn't run in that cell, and its energies at those charges are given the same changes. Any other charge takes the change of the nearest one that was repeated.", "As the Fermi level rises through the gap, the defect's charge seems to go from +4 to +2, then 0, then −1, then −3, then −4. (+4/+2) lies 5.77 eV above the valence-band top and 7.75 eV below the conduction-band bottom. It takes more than one electron at once (negative U), and there the charge +3 lies 1.59 eV higher. (+2/0) lies 7.67 eV above the valence-band top and 5.85 eV below the conduction-band bottom. It takes more than one electron at once (negative U), and there the charge +1 lies 0.18 eV higher. (0/−1) lies 8.98 eV above the valence-band top and 4.54 eV below the conduction-band bottom. (−1/−3) isn't settled, and came out 9.68 eV above the valence-band top and 3.84 eV below the conduction-band bottom. It takes more than one electron at once (negative U), and there the charge −2 lies 0.20 eV higher. (−3/−4) lies 10.31 eV above the valence-band top and 3.20 eV below the conduction-band bottom.", "Counting from the valence-band top, the study from r²SCAN's energies, in HSE06's gap of 10.3 eV, has (+4/+2) at 2.90 eV; (+2/+1) at 4.88 eV; (+1/0) at 5.00 eV; (0/−1) at 6.21 eV; (−1/−3) at 7.25 eV; (−3/−4) at 7.88 eV. That puts (+4/+2) 7.36 eV, (+2/+1) 5.37 eV, (+1/0) 5.25 eV, (0/−1) 4.05 eV, (−1/−3) 3.01 eV and (−3/−4) 2.37 eV below HSE06's conduction-band bottom. Not all of that study's levels are settled.", "At a charge of +2, it has 3 F at 1.37 Å, and one Y atom has moved 1.0 Å away from it. At a charge of +4, it has 4 F at 1.27 to 1.30 Å, and one Y atom has moved 1.3 Å away from it. At a charge of 0, it has 1 F at 1.37 Å. At a charge of −1, with one unpaired electron and 62% of the atoms' spin on one C, it has 1 F at 1.46 Å, and one F atom has moved 1.5 Å away from it. At a charge of −3, with one unpaired electron and 62% of the atoms' spin on one C, it has 4 Y at 2.25 to 2.38 Å and 4 F at 2.73 Å, and one F atom has moved 3.1 Å away from it.", "At a charge of −2 it can rearrange, but the best such structure that was found misses being stable by 0.20 eV where it comes nearest: it has 1 F at 1.49 Å, and one F atom has moved 1.4 Å away from it.", "The defect's own relaxation in DD-RSH-CAM gained 0.43 eV at +4, 0.39 eV at +3, 0.19 eV at +2, 0.14 eV at +1, 0.26 eV at 0, 0.03 eV at −1, 0.06 eV at −2, 0.11 eV at −3 and 0.13 eV at −4.", "The following capture's numbers are only for information, and aren't settled, since one of its two states isn't counted as stable. At a charge of 0 the defect can capture a hole from the valence-band top, which frees 7.49 eV. The atoms then move, by 8.0 amu^½ Å in mass-weighted distance, and give 2.20 eV to phonons, so the emission peaks at 5.29 eV. Of that relaxation, 0.58 eV is the correction for the cell's size, mostly for the ions' polarisation beyond it. The motion and its forces are only those within the cell. Any error in DD-RSH-CAM's gap passes into these energies. So this capture's relaxation probably includes a step from one well to another, which one pair of parabolas doesn't describe, and no phonon energy, Huang–Rhys factor, barrier or width is given. This capture is at the level (+1/0), 7.49 eV above the valence-band top and 6.03 eV below the conduction-band bottom. That isn't among the levels above, since the state at a charge of +1 misses being stable by 0.18 eV where it comes nearest. In that state, with one unpaired electron and 68% of the atoms' spin on one C, it has 2 F at 1.38 to 1.41 Å.", "At a charge of +4 at least one starting structure didn't settle, or moved atoms too far out for this cell, and is left out.", "In our tests on seven alkali halides, DD-RSH-CAM's gap was within 0.45 eV of the measured one in five, and 0.8 and 1.3 eV too wide in the two fluorides. So this gap may be too wide, and levels may lie nearer one edge or both than is given."]}, "run_times": ["HSE06 single point, with a search for lower states, in our DFT code, 2 runs (96 to 97 atoms): 589 to 707 s each on 8 vCPUs (AMD EPYC, Intel Xeon).", "HSE06 relaxation, with a search for lower states, in our DFT code, 12 runs (96 to 97 atoms): 277 to 5,890 s each on 8 vCPUs (AMD EPYC, Intel Xeon).", "HSE06 band edges of the host in our DFT code (16 atoms): 16 s on 16 vCPUs (AMD EPYC).", "HSE06 relaxation of the host's own cell in our DFT code (16 atoms): 85 s on 8 vCPUs (AMD EPYC).", "HSE06 band edges of the host in our DFT code (16 atoms): 59 s on 8 vCPUs (AMD EPYC).", "DD-RSH-CAM single point, with a search for lower states, in our DFT code, 2 runs (96 to 97 atoms): 983 to 2,058 s each on 8 vCPUs (AMD EPYC, Intel Xeon).", "DD-RSH-CAM relaxation, with a search for lower states, in our DFT code, 12 runs (96 to 97 atoms): 832 to 5,877 s each on 8 vCPUs (AMD EPYC, Intel Xeon).", "DD-RSH-CAM band edges of the host in our DFT code (16 atoms): 34 s on 16 vCPUs (AMD EPYC).", "DD-RSH-CAM relaxation of the host's own cell in our DFT code (16 atoms): 115 s on 8 vCPUs (AMD EPYC).", "DD-RSH-CAM band edges of the host in our DFT code (16 atoms): 91 s on 8 vCPUs (AMD EPYC).", "HSE06 single point of a reference in our DFT code (4 atoms): 24 s on 8 vCPUs (AMD EPYC).", "r²SCAN single point, with a search for lower states, in our DFT code, 8 runs (96 to 97 atoms): 55 to 356 s each on 8 vCPUs (AMD EPYC, Intel Xeon).", "r²SCAN single point of a reference in our DFT code (4 atoms): 4 s on 8 vCPUs (AMD EPYC).", "G₀W₀ of the host in our DFT code (16 atoms): 47 s on 16 vCPUs (Intel Xeon).", "G₀W₀ of a doped supercell in our DFT code, 4 runs (97 atoms): 136 to 385 s each on 16 vCPUs (AMD EPYC, Intel Xeon)."]}